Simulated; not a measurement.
{"formula": "Cu2CoSiO5", "space_group": "C2/m", "property": "relaxed structure and formation energy", "method": {"name": "r²SCAN+U (U = 2.3 eV on Co)", "program": "dft", "known_error": "On oxides and halides with a U in our tests, it missed measured formation enthalpies by 0.03 eV per atom and volumes by 1% on average. Its competing phases and elements may have used any of our builds. Put on one zero, their energies agreed within 0.13 meV per atom in nine of ten, but about one magnetic run in fifty ended in another state."}, "notes": ["A learned potential took the relaxation's first steps, and DFT finished it. No distortion of lower symmetry was looked for, except any that an order of spins or orbitals brings, so the crystal may be unstable against one.", "The hull is built from a list of measured and predicted phases of these elements, in the same method. Most of those were relaxed by a learned potential and then loosely by DFT, which in a few left the potential's cell as it was.", "The energies of the metals with a U, and of O₂, F₂ and Cl₂, each have a shift that is fitted to measured formation enthalpies.", "A label such as Cu1 counts that element's sites, in the structure's order.", "The formation energy is relative to fcc Cu, Co's fitted energy, diamond Si and O₂'s fitted energy.", "Our list of phases has no other structure of this formula, so none was compared.", "r²SCAN binds monovalent Cu in oxides too weakly against divalent Cu and the metal, by about 0.1 eV for each Cu atom in our test against measurement. So it makes Cu₂O unstable against CuO and Cu, though the real one is stable.", "Its gap is called direct or indirect in the zone of the magnetic cell, which is twice as large as the crystal's primitive cell and folds its bands.", "r²SCAN+U can choose the wrong magnetic order, or give one to a crystal that really has none."], "caution": "Some of these results are doubtful; see the notes after them.", "structure": {"cell": {"a": 9.453, "b": 6.26, "c": 7.899, "beta": 118.43}, "sites": [["Cu", "4e", 0.25, 0.25, 0], ["Cu", "4i", 0.1109, 0, 0.199], ["Co", "4h", 0, 0.2647, 0.5], ["Si", "4i", 0.2724, 0, 0.651], ["O", "4i", 0.1082, 0, 0.4378], ["O", "4i", 0.1272, 0, 0.9681], ["O", "4i", 0.4346, 0, 0.6312], ["O", "8j", 0.2464, 0.218, 0.7482]], "relaxed_in": "r²SCAN+U (U = 2.3 eV on Co)", "before_relaxation": {"source": "a calculated one from the Open Quantum Materials Database", "space_group": "C2/m", "cell": {"a": 9.372, "b": 6.28, "c": 7.935, "beta": 119.51}, "sites": [["Cu", "4e", 0.25, 0.25, 0], ["Cu", "4i", 0.114, 0, 0.2], ["Co", "4h", 0, 0.2641, 0.5], ["Si", "4i", 0.2775, 0, 0.6535], ["O", "4i", 0.1099, 0, 0.4355], ["O", "4i", 0.1273, 0, 0.9677], ["O", "4i", 0.4439, 0, 0.638], ["O", "8j", 0.2483, 0.2164, 0.7507]]}}, "values": {"formation_energy_eV_per_atom": -1.665, "energy_above_hull_meV_per_atom": 37, "band_gap_eV": 1.07, "gap_is_direct": false, "least_direct_gap_eV": 1.12, "density_g_per_cm3": 4.75, "volume_Å3_per_atom": 11.42, "magnetic_order": "antiferromagnetic", "kind_of_order_is_decided_in_this_method": true, "net_moment_μB_per_formula_unit": 0.0, "dimensions_of_bonding": 3, "is_polar": false, "nearest_neighbours_Å": {"Si–O": 1.61, "Cu–O": 1.89, "Co–O": 2.06}, "neighbours": {"Cu1": "4 O (2 at 1.89 and 2 at 1.98 Å) [CuO₄ square, angles 86 to 94°]", "Cu2": "5 O (2 at 1.90, 1 at 1.99 and 2 at 2.14 Å) [CuO₅ trigonal bipyramid]", "Co": "6 O (2 at 2.06, 2 at 2.12 and 2 at 2.24 Å) [CoO₆ octahedron, angles 72 to 99°]", "Si": "4 O (1 at 1.61, 2 at 1.64 and 1 at 1.66 Å) [SiO₄ tetrahedron, angles 101 to 114°]", "O1": "1 Si at 1.66 Å, 1 Cu at 1.90 Å and 2 Co at 2.12 Å", "O2": "4 Cu (2 at 1.89, 1 at 1.90 and 1 at 1.99 Å)", "O3": "1 Si at 1.61 Å and 2 Co at 2.06 Å", "O4": "1 Si at 1.64 Å, 2 Cu at 1.98 and 2.14 Å and 1 Co at 2.24 Å"}, "shortest_distances_of_other_pairs_Å": {"Co–Si": 2.81, "Cu–Cu": 2.83, "Co–Co": 2.95, "Cu–Si": 3.14, "Cu–Co": 3.45, "Si–Si": 3.83}, "lowest_mixture_of_other_formulas": [{"formula": "CuO", "space_group": "C2/c", "share_of_atoms": 0.444, "formation_energy_eV_per_atom": -0.845, "structure_is_from": "the Materials Project"}, {"formula": "Co2SiO4", "space_group": "Pnma", "share_of_atoms": 0.389, "formation_energy_eV_per_atom": -2.073}, {"formula": "SiO2", "space_group": "P3_221", "share_of_atoms": 0.167, "formation_energy_eV_per_atom": -3.12, "structure_is_from": "the Materials Project"}], "energy_above_that_mixture_meV_per_atom": 37}, "notes_on_the_results": {"notes": ["Through its 4 O, Cu1 shares edges with 2 Cu, and corners with 4 Cu (Cu–O–Cu 112 to 121°), 2 Co and 2 Si. Through its 5 O, Cu2 shares edges with 3 Cu, and corners with 2 Cu (Cu–O–Cu 121°), 4 Co and 3 Si. Through its 6 O, Co shares edges with 2 Co and 2 Si, and corners with 6 Cu and 2 Si. Through its 4 O, Si shares edges with 2 Co, and corners with 5 Cu and 2 Co.", "In its magnetic order, a distortion shifts atoms by up to 0.04 Å, which is averaged out in the structure that is given. Before that averaging, Cu2 has 5 O at 1.90 to 2.18 Å.", "Occupations of the d shells' natural orbitals, out of 1 for each spin, with U = 2.3 eV on Co: Co, majority 1.00 × 3, 0.99 × 2 and minority 1.00, 0.99, 0.12, 0.10, 0.04.", "The electrons with a U may settle in several states, and this is the lowest that a search found in this cell.", "The crystal has moments on Cu, which has no U, and in our tests on such compounds the gap in r²SCAN+U was typically a third of HSE06's."]}, "run_times": {"relaxation_and_ground_state": ["r²SCAN+U single point, 4 runs (18 atoms): from 13 s (84 k-points, light settings) to 28 s (48 k-points, spin-polarised) on 4 vCPUs (AMD EPYC), summing to 87 s.", "r²SCAN+U single point, 29 runs (spin-polarised): from 5 s (18 atoms, 84 k-points, light settings) to 55 s (36 atoms, 96 k-points) on 16 vCPUs, summing to 9.7 min.", "r²SCAN+U search for the lowest filling of the orbitals, 3 runs (spin-polarised, light settings): from 35 s (36 atoms, 9 k-points) to 2.0 min (18 atoms, 18 k-points) on 4 vCPUs (AMD EPYC), summing to 3.9 min.", "r²SCAN+U relaxation, 4 runs (spin-polarised): from 15 s (18 atoms, 84 k-points, 6 steps) to 47 s (18 atoms, 100 k-points, 8 steps) on 16 vCPUs (AMD EPYC), summing to 2.2 min.", "r²SCAN+U single point with band energies, 3 runs (36 atoms, 96 k-points, spin-polarised): from 49 s (bands at 37 k-points) to 80 s (bands at 103 k-points) on 16 vCPUs (AMD EPYC), summing to 3.0 min.", "Together these used 4.3 vCPU-hours."]}}